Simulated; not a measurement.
{"film": "amorphous Ga–Zn oxide (Ga:Zn = 1:5)", "defect": "one added H", "method": "Plane-wave PAW DFT in VASP 6.6.1, with the potentials In_d, Ga_d_GW, Zn, O and H, at 450 eV, in a periodic amorphous cell of about 72 metal atoms, made self-consistent at the one k-point (¼, ¼, ¼). Each run begins with a rough one in PBEsol, which in a charged cell gives a BRMIX warning, as it starts from neutral atoms. Every run is a single point at a structure that r²SCAN relaxed in our DFT code, in a cell that a learned potential had quenched. A defect's structure is a minimum from a search about one site. It needn't be the lowest there, nor its charge the stable one. The cell has one defect for about 100 O, and a uniform background cancels any charge. Its O are matched to the perfect film's by the least movement, which also names any vacant site, and a distance from the defect is from the nearest of that site and its H. The O K edge is the absorption of X-rays by one O's 1s electron, in the dipole approximation, as the mean of three polarisations. The cell is made self-consistent, without spin, with a whole 1s electron or half of one taken from that O and from the cell, in the meta-GGA r²SCAN or LAK. With that density held, the empty levels are found at four special k-points. A line's energy is its level, plus the cost in total energy of the whole hole in the same functional, plus one constant for each method, which puts crystalline ZnO's highest peak at 537.6 eV, the median of seven published spectra, which span 1.1 eV. Lines are Gaussians, 1 eV wide at half height, and there are no vibrations or excitations of a second electron. Everything is for 528 to 548 eV. The edge is where the cross-section first reaches 0.25 Mb, the mean energy is weighted by it, and a peak is a maximum that stands out by 3% of the highest. An initial-state shift is the depth of r²SCAN's 1s level with no hole, less the mean in the perfect cell. For that, the levels of the half of the atoms that lie furthest from the defect are aligned with the perfect cell's. The O is the hydroxyl's, or at a vacancy the one within 4 Å whose level the vacancy changes most, up or down. It's compared with the O at the same site of the perfect film. A film's spectrum would be the mean over all its O. The initial-state shifts aren't corrected for the charged defect's periodic images or background. In, Ga and Zn count as bonded to O within 2.65, 2.35 and 2.5 Å, and to H within 2.45, 2.2 and 2.25, and H to O within 1.3.", "film's_making": "The film is modelled by 7 cubic, periodic and stoichiometric cells of 150 atoms, with no surface and no hydrogen of their own. A learned potential cooled each from a melt, at 30 K/ps from 1,900 to 700 K, at no pressure. Most compositions were cooled more slowly, but those like this one then tend to crystallise. 1 more of this film's cells was dropped for beginning to crystallise. r²SCAN relaxed the cells to zero pressure, though a cube keeps a shear stress of about 1 GPa, and aged them: it put a vacancy (neutral, and +2) or a proton at each O, or a hydride beside each metal atom, relaxed, undid that and relaxed again, and kept any form that was over 0.04 eV lower with no O–O or metal–metal bond. A wider search can still find lower ones. A sputtered or ALD film isn't made so, and its structure may differ.", "known_errors": "At three sites in r²SCAN with a whole hole, a 3×3×3 mesh in place of the four k-points changed the cross-section by 1% on average, and moved the edge and peaks by at most 0.1 eV, though a faint peak can come or go. No larger cell was tried, and no second code has repeated a spectrum.", "lab_check": "Six measured peaks of crystalline β-Ga₂O₃, In₂O₃ and Mg(OH)₂ were compared with our nearest ones. On the scale that we had fixed beforehand, from the highest peaks of ZnO and MgO, r²SCAN's with a whole hole were 1.0 eV off on average, or 30% of the peaks' spacing, which misses our bar of 15%. That matched different peaks of MgO, so after seeing the spectra we set the scale here on ZnO alone. On it the miss is 0.5 eV (15%) with a whole hole in either functional, which is no fresh test. Half a hole does as well on the oxides, but gives no separate first peak in the hydroxide. The heights weren't checked, and we found no measured spectrum of a film like these or of a defect.", "series": "O K edges: added H atoms in amorphous Ga–Zn oxide (Ga:Zn = 1:5)", "cell": {"name": "cell 3, site 119", "atoms_with_no_defect": "Ga12 Zn60 O78", "side_Å": 12.41, "film's_density_g/cm³": 5.27}, "charge": "+1", "hydrogen_is": "a hydroxyl", "atoms_within_4_Å_of_the_defect_or_described_below,_by_their_numbers_in_this_cell,_xyz_in_Å": "H 150: 0.00 0.00 0.00; O 147: 0.80 -0.42 -0.35; O 119: -0.94 2.26 0.75; Zn 42: 0.62 -2.29 -1.06; Zn 66: 1.91 0.85 -1.61; Zn 54: 2.38 -0.78 0.92; O 102: -1.26 -2.44 -0.38; Zn 17: -1.01 2.64 -1.17; O 93: 0.71 2.29 -2.05; O 105: 3.23 0.58 -0.21; Ga 8: -2.62 -1.69 -1.35; O 133: 2.48 -2.57 -0.03; O 108: -2.02 -0.92 -2.93; O 135: -2.65 1.90 -1.78; Ga 6: -2.55 2.62 1.50; O 141: -2.83 -0.88 2.61", "about_this_form": ["The film doesn't go back once this defect is undone, so its changes include a lasting rearrangement."], "O": "atom 147", "is": "a hydroxyl's O", "neighbours_(and_how_many_O_each_metal_has)": "Zn at 2.01 Å (4 O), Zn at 2.06 Å (4 O), Zn at 2.10 Å (4 O); H at 0.968 Å", "from_the_defect_Å": 0.97, "in_the_perfect_film": "Zn at 1.95 Å (5 O), Zn at 1.98 Å (4 O), Zn at 1.99 Å (4 O), Zn at 2.02 Å (4 O)", "moved_from_there_Å": 0.12, "initial-state_shift_in_r²SCAN_eV": 0.82, "of_which_the_change_from_the_perfect_film_eV": 1.05, "absorption_in_the_perfect_film": {"cross-section_in_Mb_at_every_0.5_eV_from_528_eV": {"r²SCAN, whole hole": "0.00 0.00 0.00 0.00 0.00 0.01 0.05 0.14 0.32 0.58 0.80 0.89 0.87 0.93 0.93 0.75 0.63 0.63 0.57 0.53 0.60 0.61 0.63 0.71 0.69 0.62 0.61 0.59 0.59 0.60 0.60 0.54 0.49 0.45 0.39 0.38 0.40 0.40 0.42 0.39 0.35", "r²SCAN, half a hole": "0.00 0.00 0.00 0.00 0.01 0.04 0.10 0.20 0.35 0.52 0.70 0.85 0.96 1.01 0.95 0.83 0.82 0.78 0.64 0.64 0.67 0.67 0.76 0.81 0.75 0.74 0.72 0.70 0.74 0.79 0.76 0.71 0.65 0.55 0.49 0.47 0.47 0.51 0.49 0.44 0.40", "LAK, whole hole": "0.00 0.00 0.00 0.00 0.00 0.02 0.07 0.22 0.47 0.72 0.83 0.80 0.83 0.90 0.80 0.64 0.59 0.59 0.54 0.55 0.60 0.58 0.62 0.68 0.63 0.56 0.57 0.56 0.58 0.61 0.60 0.53 0.48 0.42 0.37 0.37 0.40 0.40 0.41 0.37 0.33"}, "peaks_in_eV_(and_Mb)": {"r²SCAN, whole hole": "534.7 (0.95), 539.6 (0.71), 547.0 (0.42)", "r²SCAN, half a hole": "534.5 (1.01), 539.4 (0.82), 542.5 (0.80), 546.7 (0.51)", "LAK, whole hole": "533.0 (0.83), 534.5 (0.90), 539.5 (0.68), 542.7 (0.61), 546.8 (0.41)"}, "edge_eV": {"r²SCAN, whole hole": 531.83, "r²SCAN, half a hole": 531.68, "LAK, whole hole": 531.57}, "mean_energy_eV": {"r²SCAN, whole hole": 538.94, "r²SCAN, half a hole": 539.2, "LAK, whole hole": 538.83}}, "absorption_with_the_defect": {"cross-section_in_Mb_at_every_0.5_eV_from_528_eV": {"r²SCAN, whole hole": "0.00 0.00 0.00 0.00 0.00 0.00 0.00 0.00 0.00 0.02 0.06 0.17 0.42 0.81 1.22 1.47 1.45 1.22 0.83 0.59 0.65 0.77 0.78 0.74 0.68 0.65 0.67 0.68 0.58 0.51 0.53 0.55 0.56 0.57 0.52 0.45 0.44 0.44 0.40 0.38 0.38", "r²SCAN, half a hole": "0.00 0.00 0.00 0.00 0.00 0.00 0.00 0.00 0.01 0.03 0.07 0.16 0.29 0.45 0.68 0.91 1.10 1.16 0.96 0.75 0.79 0.90 0.92 0.93 0.94 0.90 0.92 0.81 0.67 0.65 0.67 0.71 0.77 0.76 0.64 0.59 0.58 0.54 0.49 0.46 0.45", "LAK, whole hole": "0.00 0.00 0.00 0.00 0.00 0.00 0.00 0.00 0.01 0.04 0.11 0.28 0.62 1.05 1.34 1.38 1.22 0.98 0.68 0.55 0.63 0.73 0.76 0.73 0.66 0.61 0.63 0.64 0.56 0.50 0.50 0.52 0.55 0.57 0.53 0.45 0.43 0.42 0.39 0.38 0.38"}, "peaks_in_eV_(and_Mb)": {"r²SCAN, whole hole": "535.7 (1.49), 538.8 (0.79), 544.4 (0.57)", "r²SCAN, half a hole": "536.4 (1.17), 539.8 (0.95), 544.2 (0.78)", "LAK, whole hole": "535.3 (1.39), 539.0 (0.76), 544.5 (0.57)"}, "edge_eV": {"r²SCAN, whole hole": 533.69, "r²SCAN, half a hole": 533.87, "LAK, whole hole": 533.45}, "mean_energy_eV": {"r²SCAN, whole hole": 539.58, "r²SCAN, half a hole": 540.35, "LAK, whole hole": 539.46}}, "change_from_the_perfect_film_eV": {"edge": {"r²SCAN, whole hole": 1.86, "r²SCAN, half a hole": 2.19, "LAK, whole hole": 1.87}, "mean energy": {"r²SCAN, whole hole": 0.65, "r²SCAN, half a hole": 1.16, "LAK, whole hole": 0.63}}, "run_times": ["r²SCAN ground state, with core levels and field gradients, in VASP, 2 runs (150 to 151 atoms): 329 to 369 s each on 16 vCPUs (AMD EPYC, Intel Xeon).", "r²SCAN single point with a core hole, and its absorption at that density, in VASP, 2 runs (150 to 151 atoms): 1,781 to 2,532 s each on 16 vCPUs (AMD EPYC).", "r²SCAN single point with half a core hole, and its absorption at that density, in VASP, 2 runs (150 to 151 atoms): 1,060 to 1,355 s each on 16 vCPUs (AMD EPYC, Intel Xeon).", "LAK single point with a core hole, and its absorption at that density, in VASP, 2 runs (150 to 151 atoms): 1,278 to 1,782 s each on 16 vCPUs (AMD EPYC, Intel Xeon).", "LAK ground state, with core levels and field gradients, in VASP, 2 runs (150 to 151 atoms): 434 to 742 s each on 16 vCPUs (Intel Xeon)."]}